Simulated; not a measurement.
{"formula": "Rb2HfW3O12", "space_group": "R-3m", "property": "Bader charges", "method": {"name": "r²SCAN, with Bader's analysis of the density", "program": "our DFT code", "known_error": "In our tests on over 100 crystals, our DFT code's and VASP's mean charges of an element differed by 0.01 e in the median, and by about 0.3 e at most, in perchlorates, where our DFT code's match a calculation with all the electrons."}, "notes": ["Sites are numbered by element in the order of the structure's list, and are given only where an element's atoms differ by 0.05 e or more.", "A Bader charge is not an oxidation state: in a salt it's usually smaller, and in an alloy it also counts how the atoms share the space.", "Our own script averages the atoms' charges, and gives any maximum of the density on a bond between two like atoms of a non-metal or metalloid to those atoms.", "The values leave out spin–orbit coupling.", "The remaining notes are on the crystal's structure and ground state.", "The gap in r²SCAN is typically 20 to 30% too narrow, by our tests.", "With spin–orbit coupling a gap in r²SCAN is usually too narrow, so it needn't be nearer the real one than the gap without."], "structure": {"cell": {"a": 7.307, "c": 18.199}, "sites": [["Rb", "6c", 0, 0, 0.3686], ["Hf", "3a", 0, 0, 0], ["W", "9d", 0.5, 0, 0.5], ["O", "18h", 0.123, 0.877, 0.1841], ["O", "18h", 0.1324, 0.8676, 0.9337]], "relaxed_in": "r²SCAN", "starting_structure": "a calculated one from the Alexandria database"}, "values": {"mean_charges_e": {"Rb": 0.93, "Hf": 2.75, "W": 3.2, "O": -1.18}, "charges_of_unlike_sites_e": {"O1": -1.16, "O2": -1.21}, "mean_basin_volumes_Å3": {"Rb": 30.1, "Hf": 9.9, "W": 8.5, "O": 15.2}}, "ground_state": {"method": "r²SCAN", "program": "our DFT code", "energy_above_hull_meV_per_atom": 13, "magnetic_order": "none"}, "run_times": {"this_property": ["Our DFT code, r²SCAN single point with Bader charges (18 atoms, 5×5×5 k-mesh): 43 s on 4 vCPUs (Intel Xeon)."]}}